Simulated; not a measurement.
{"pair": "Ni–Bi", "atomic_numbers": [28, 83], "series": ["Short-range repulsion between Ni and another atom", "Short-range repulsion between Bi and another atom"], "about": "The energy of two neutral atoms as they're pushed together, over that of the separate atoms in the same method. It sets how an ion scatters and slows in plasma etching, sputtering and implantation. Each value is that of the lowest electronic state found with the nuclei at rest. A real collision can be too fast to stay in that state, and can eject electrons, and in a solid the neighbours change the last few eV.", "method": "All-electron calculations in PySCF, spin-unrestricted, with scalar relativity (spin-free X2C), Gaussian nuclei, density fitting and no spin–orbit coupling. The basis is Dyall's uncontracted all-electron triple-zeta one, to which we added even-tempered diffuse functions, and d and f functions in its gaps. It has no counterpoise correction. Of the functionals, r²SCAN is the main one, and only ωB97M-V has a term for dispersion.", "search": "At each distance r²SCAN searched the spins and the numbers of filled σ, π, δ and φ orbitals, in the like double-zeta basis, with real orbitals and the symmetry C2v. It moved one electron at a time, tried the neighbouring distances' configurations and orbitals, and tried opposite spins on the two atoms. The other methods ranked up to twelve of its configurations within 2 eV of its lowest, in that basis. Its own lowest few and each of theirs were then run in the triple-zeta basis, where each method gives its lowest. They all start from r²SCAN's orbitals, so they can miss a state that it puts higher or lacks, as where Hartree–Fock would part the two spins further, or slide into another of the same symmetry. No solution's stability was tested, so one may be a saddle point, and too high. For each free atom, up to eight within 2 eV were run in every method. A d-block atom was also run from every high-spin filling of its s and d orbitals, and of their hybrids. Under about 100 eV, Hartree–Fock then made a like search of its own for the pair, and gives the lower of its two results. MP2 and CCSD(T) weren't run on that search's states.", "correlated_methods": "CCSD(T) is unrestricted MP2 in the triple-zeta basis, plus the difference between CCSD(T) and MP2 in the double-zeta one, without its highest empty orbitals. For the pair it's the lowest over the configurations that are lowest in r²SCAN, ωB97M-V or MP2. A run with an amplitude over 0.6 has broken down, and isn't counted, for the pair or for an atom. CCSD(T) also needs the same Hartree–Fock determinant in both bases. So under 100 eV it isn't given where a jump in the difference between their MP2 correlation energies suggests otherwise, as at about 0.2% of points. MP2 and CCSD(T) correlate the outer 25 of the 111 electrons, and are given only at distances where a gap still lies between those and the rest. In MP2 tests of four heavy pairs that freeze shallow shells, that raised the repulsion by up to 4% at 20 to 110 eV, and by up to 16% at a few eV.", "formulas": "ZBL, Kr–C and Molière aren't calculations of this pair. They're the general screened Coulomb formulas that simulators of sputtering and implantation use, with the last two on Firsov's screening length, as in SDTrimSP's manual (Mutzke et al., report IPP 2019-02).", "numerical_checks": "A sample of 89 pairs was searched again, about twice as widely. Atoms with open d shells are the hardest to search, and there is one such atom in 39 of those pairs, and two in 14. Of the sample's 1845 distances, the second search was over 0.05 eV lower at 5 (at worst by 0.08 eV, for Mg–La at 2.2 Å, or 4% of its energy of 2.11 eV), and the first at 4 (at worst by 0.12 eV, for Br–Zr at 2 Å, or 7.1% of its energy of -1.67 eV). At 24 test geometries of 12 pairs, a much finer grid, exact integrals on the same density, and dropping fewer nearly dependent functions each moved r²SCAN's repulsion by at most 0.004 eV, and at most 0.7%.", "lab_check": "This sort of pair hasn't been checked against measurements, which we have only for pairs of noble gases. Pairs of noble gases missed our check against 26 curves of 14 pairs, which were fitted to the scattering of fast beams between 1954 and 1974, and mostly come from one review (Leonas, Sov. Phys. Usp. 15, 266 (1973)). At the middles of those curves, from 0.4 to 78 eV, r²SCAN's closest approach is off by a mean 5.4% (the mark was 5%, the signed mean is +3.7% and the worst 13%), CCSD(T)'s by 5.4% and the ZBL formula's by 9.7%. In its changes between pairs, of a mean 0.61 Å, r²SCAN is off by 21% (the mark was a third), with the right sign in 219 of the 222 over 0.1 Å.", "doubts": ["All the methods lack spin–orbit coupling, which is strong in Bi. In rough tests of six pairs with W, Pt, Pb or Bi (smeared r²SCAN without spin, in the double-zeta basis), it raised the repulsion by 8 to 48% at 2 to 5 eV, and moved it by up to 5% near 35 eV, and by at most 0.6% over 200 eV. So the last few eV are probably too low, and the free atom's spin needn't be the real one's.", "Some of these results are doubtful; see the notes after them."], "free_atoms_in_r²SCAN": {"Ni": {"spin": 2, "highest_filled_level_eV": -5.01}, "Bi": {"spin": 3, "highest_filled_level_eV": -5.56}}, "energies_eV": [{"distance_Å": 0.35, "r²SCAN": 8185.1, "LDA": 8165.5, "PBE0": 8179.5, "ωB97M-V": 8184.3, "Hartree–Fock": 8191.2, "ZBL": 8919.8, "Kr–C": 8057.6, "Molière": 9141.1}, {"distance_Å": 0.4, "r²SCAN": 5618.2, "LDA": 5602.1, "PBE0": 5613.9, "ωB97M-V": 5617.9, "Hartree–Fock": 5623.6, "ZBL": 6151.8, "Kr–C": 5508.1, "Molière": 6535.7}, {"distance_Å": 0.45, "r²SCAN": 3981.7, "LDA": 3967.7, "PBE0": 3978.2, "ωB97M-V": 3981.5, "Hartree–Fock": 3987.3, "ZBL": 4362.6, "Kr–C": 3866.7, "Molière": 4772.4}, {"distance_Å": 0.5, "r²SCAN": 2867.0, "LDA": 2854.9, "PBE0": 2864.2, "ωB97M-V": 2867.2, "Hartree–Fock": 2873.4, "ZBL": 3164.3, "Kr–C": 2774.9, "Molière": 3539.3}, {"distance_Å": 0.6, "r²SCAN": 1517.7, "LDA": 1509.2, "PBE0": 1515.9, "ωB97M-V": 1518.3, "Hartree–Fock": 1522.5, "ZBL": 1754.6, "Kr–C": 1506.1, "Molière": 2011.6}, {"distance_Å": 0.7, "r²SCAN": 849.1, "LDA": 842.8, "PBE0": 848.1, "ωB97M-V": 849.8, "Hartree–Fock": 853.9, "ZBL": 1025.5, "Kr–C": 862.1, "Molière": 1178.9}, {"distance_Å": 0.8, "r²SCAN": 504.2, "LDA": 499.1, "PBE0": 503.7, "ωB97M-V": 505.0, "Hartree–Fock": 509.7, "MP2": 504.5, "CCSD(T)": 505.2, "ZBL": 623.3, "Kr–C": 512.7, "Molière": 705.8}, {"distance_Å": 0.9, "r²SCAN": 311.4, "LDA": 307.1, "PBE0": 311.2, "ωB97M-V": 312.3, "Hartree–Fock": 317.4, "MP2": 311.9, "CCSD(T)": 312.7, "ZBL": 390.8, "Kr–C": 313.5, "Molière": 429.4}, {"distance_Å": 1.0, "r²SCAN": 196.3, "LDA": 192.2, "PBE0": 196.4, "ωB97M-V": 197.3, "Hartree–Fock": 203.7, "MP2": 196.2, "CCSD(T)": 197.6, "ZBL": 251.5, "Kr–C": 195.7, "Molière": 264.5}, {"distance_Å": 1.1, "r²SCAN": 123.2, "LDA": 119.6, "PBE0": 123.4, "ωB97M-V": 124.1, "Hartree–Fock": 130.4, "MP2": 122.9, "CCSD(T)": 124.1, "ZBL": 165.5, "Kr–C": 124.0, "Molière": 164.6}, {"distance_Å": 1.2, "r²SCAN": 77.53, "LDA": 74.44, "PBE0": 77.78, "ωB97M-V": 78.25, "Hartree–Fock": 84.25, "MP2": 76.43, "CCSD(T)": 78.26, "ZBL": 111.2, "Kr–C": 79.53, "Molière": 103.3}, {"distance_Å": 1.3, "r²SCAN": 48.65, "LDA": 46.01, "PBE0": 49.12, "ωB97M-V": 49.73, "Hartree–Fock": 55.46, "MP2": 47.33, "CCSD(T)": 49.28, "ZBL": 76.03, "Kr–C": 51.47, "Molière": 65.27}, {"distance_Å": 1.4, "r²SCAN": 30.48, "LDA": 28.04, "PBE0": 30.95, "ωB97M-V": 31.45, "Hartree–Fock": 37.24, "MP2": 29.01, "CCSD(T)": 31.04, "ZBL": 52.89, "Kr–C": 33.55, "Molière": 41.49}, {"distance_Å": 1.5, "r²SCAN": 18.91, "LDA": 16.53, "PBE0": 19.36, "ωB97M-V": 19.76, "Hartree–Fock": 25.09, "MP2": 17.2, "CCSD(T)": 19.41, "ZBL": 37.36, "Kr–C": 22.01, "Molière": 26.5}, {"distance_Å": 1.6, "r²SCAN": 11.23, "LDA": 8.805, "PBE0": 11.81, "ωB97M-V": 12.12, "Hartree–Fock": 16.81, "MP2": 9.074, "CCSD(T)": 11.6, "ZBL": 26.75, "Kr–C": 14.51, "Molière": 17.01}, {"distance_Å": 1.8, "r²SCAN": 2.92, "LDA": 0.74, "PBE0": 3.537, "ωB97M-V": 3.769, "Hartree–Fock": 7.806, "MP2": 0.574, "CCSD(T)": 3.266, "ZBL": 14.22, "Kr–C": 6.38, "Molière": 7.084}, {"distance_Å": 2.0, "r²SCAN": -0.326, "LDA": -2.332, "PBE0": -0.058, "ωB97M-V": 0.117, "Hartree–Fock": 3.882, "MP2": -0.232, "CCSD(T)": 0.134, "ZBL": 7.856, "Kr–C": 2.843, "Molière": 2.987}, {"distance_Å": 2.2, "r²SCAN": -1.637, "LDA": -3.236, "PBE0": -1.476, "ωB97M-V": -1.337, "Hartree–Fock": 2.044, "MP2": -1.502, "CCSD(T)": -1.225, "ZBL": 4.473, "Kr–C": 1.28, "Molière": 1.273}], "closest_approach": {"about": "The turning point of a head-on collision with that energy in the centre-of-mass frame, by interpolating each method's energies.", "values": [{"energy_eV": 1, "distance_Å": {"r²SCAN": 1.895, "LDA": 1.789, "PBE0": 1.92, "ωB97M-V": 1.932, "MP2": 1.766, "CCSD(T)": 1.925, "ZBL": 2.77, "Kr–C": 2.262, "Molière": 2.257}, "formulas'_errors_in_%_of_r²SCAN's_distance": {"ZBL": 46.1, "Kr–C": 19.4, "Molière": 19.1}, "of_the_methods_but_Hartree–Fock": {"spread_in_%_of_r²SCAN's_distance": 8.8, "against_ZBL": "all stop the atoms closer together"}}, {"energy_eV": 3, "distance_Å": {"r²SCAN": 1.797, "LDA": 1.722, "PBE0": 1.821, "ωB97M-V": 1.83, "Hartree–Fock": 2.079, "MP2": 1.699, "CCSD(T)": 1.811, "ZBL": 2.347, "Kr–C": 1.987, "Molière": 1.999}, "formulas'_errors_in_%_of_r²SCAN's_distance": {"ZBL": 30.6, "Kr–C": 10.6, "Molière": 11.3}, "of_the_methods_but_Hartree–Fock": {"spread_in_%_of_r²SCAN's_distance": 7.3, "against_ZBL": "all stop the atoms closer together"}}, {"energy_eV": 10, "distance_Å": {"r²SCAN": 1.62, "LDA": 1.581, "PBE0": 1.631, "ωB97M-V": 1.637, "Hartree–Fock": 1.733, "MP2": 1.587, "CCSD(T)": 1.627, "ZBL": 1.917, "Kr–C": 1.69, "Molière": 1.721}, "formulas'_errors_in_%_of_r²SCAN's_distance": {"ZBL": 18.3, "Kr–C": 4.3, "Molière": 6.2}, "of_the_methods_but_Hartree–Fock": {"spread_in_%_of_r²SCAN's_distance": 3.4, "against_ZBL": "all stop the atoms closer together"}}, {"energy_eV": 30, "distance_Å": {"r²SCAN": 1.403, "LDA": 1.387, "PBE0": 1.407, "ωB97M-V": 1.41, "Hartree–Fock": 1.455, "MP2": 1.393, "CCSD(T)": 1.407, "ZBL": 1.565, "Kr–C": 1.426, "Molière": 1.472}, "formulas'_errors_in_%_of_r²SCAN's_distance": {"ZBL": 11.5, "Kr–C": 1.6, "Molière": 4.9}, "of_the_methods_but_Hartree–Fock": {"spread_in_%_of_r²SCAN's_distance": 1.7, "against_ZBL": "all stop the atoms closer together"}}, {"energy_eV": 100, "distance_Å": {"r²SCAN": 1.145, "LDA": 1.138, "PBE0": 1.145, "ωB97M-V": 1.147, "Hartree–Fock": 1.16, "MP2": 1.144, "CCSD(T)": 1.147, "ZBL": 1.227, "Kr–C": 1.148, "Molière": 1.207}, "formulas'_errors_in_%_of_r²SCAN's_distance": {"ZBL": 7.2, "Kr–C": 0.3, "Molière": 5.4}, "of_the_methods_but_Hartree–Fock": {"spread_in_%_of_r²SCAN's_distance": 0.8, "against_ZBL": "all stop the atoms closer together"}}, {"energy_eV": 300, "distance_Å": {"r²SCAN": 0.908, "LDA": 0.905, "PBE0": 0.908, "ωB97M-V": 0.909, "Hartree–Fock": 0.912, "MP2": 0.908, "CCSD(T)": 0.909, "ZBL": 0.959, "Kr–C": 0.909, "Molière": 0.974}, "formulas'_errors_in_%_of_r²SCAN's_distance": {"ZBL": 5.7, "Kr–C": 0.1, "Molière": 7.3}, "of_the_methods_but_Hartree–Fock": {"spread_in_%_of_r²SCAN's_distance": 0.4, "against_ZBL": "all stop the atoms closer together"}}, {"energy_eV": 1000, "distance_Å": {"r²SCAN": 0.671, "LDA": 0.67, "PBE0": 0.671, "ωB97M-V": 0.671, "Hartree–Fock": 0.672, "ZBL": 0.705, "Kr–C": 0.673, "Molière": 0.732}, "formulas'_errors_in_%_of_r²SCAN's_distance": {"ZBL": 5.1, "Kr–C": 0.3, "Molière": 9.1}, "of_the_methods_but_Hartree–Fock": {"spread_in_%_of_r²SCAN's_distance": 0.2, "against_ZBL": "all stop the atoms closer together"}}, {"energy_eV": 3000, "distance_Å": {"r²SCAN": 0.4931, "LDA": 0.4924, "PBE0": 0.4929, "ωB97M-V": 0.4931, "Hartree–Fock": 0.4934, "ZBL": 0.509, "Kr–C": 0.488, "Molière": 0.529}, "formulas'_errors_in_%_of_r²SCAN's_distance": {"ZBL": 3.2, "Kr–C": -1.0, "Molière": 7.2}, "of_the_methods_but_Hartree–Fock": {"spread_in_%_of_r²SCAN's_distance": 0.1, "against_ZBL": "all stop the atoms closer together"}}]}, "momentum_transfer_cross_section": {"about": "The classical scattering integral of 1 − cos θ over the impact area, at that energy in the centre-of-mass frame, by our own quadrature. A calculated curve counts only where it's positive, so the pair's attraction is left out. The nuclear stopping is the energy that the moving atom loses to one at rest, integrated over the impact area, and so is that area times half its loss in a head-on collision. It's for the elements' mean masses, and leaves out electronic stopping.", "values": [{"energy_eV": 100, "area_Å²": {"r²SCAN": 4.7, "LDA": 4.65, "PBE0": 4.71, "ωB97M-V": 4.72, "MP2": 4.7, "CCSD(T)": 4.72, "ZBL": 5.47, "Kr–C": 4.72, "Molière": 5.15}, "formulas'_errors_in_%_of_r²SCAN's_area": {"ZBL": 16.2, "Kr–C": 0.4, "Molière": 9.5}, "nuclear_stopping": {"Ni on Bi": {"energy_in_the_laboratory_eV": 128, "eV_Å²": {"r²SCAN": 206.0, "ZBL": 240.0}}, "Bi on Ni": {"energy_in_the_laboratory_eV": 456, "eV_Å²": {"r²SCAN": 734.0, "ZBL": 854.0}}}}, {"energy_eV": 300, "area_Å²": {"r²SCAN": 3.06, "LDA": 3.04, "PBE0": 3.06, "ωB97M-V": 3.06, "MP2": 3.07, "CCSD(T)": 3.07, "ZBL": 3.41, "Kr–C": 3.04, "Molière": 3.44}, "formulas'_errors_in_%_of_r²SCAN's_area": {"ZBL": 11.4, "Kr–C": -0.5, "Molière": 12.5}, "nuclear_stopping": {"Ni on Bi": {"energy_in_the_laboratory_eV": 384, "eV_Å²": {"r²SCAN": 402.0, "ZBL": 448.0}}, "Bi on Ni": {"energy_in_the_laboratory_eV": 1368, "eV_Å²": {"r²SCAN": 1430.0, "ZBL": 1600.0}}}}, {"energy_eV": 1000, "area_Å²": {"r²SCAN": 1.72, "LDA": 1.71, "PBE0": 1.72, "ωB97M-V": 1.72, "ZBL": 1.9, "Kr–C": 1.73, "Molière": 2.03}, "formulas'_errors_in_%_of_r²SCAN's_area": {"ZBL": 10.6, "Kr–C": 0.5, "Molière": 18.0}, "nuclear_stopping": {"Ni on Bi": {"energy_in_the_laboratory_eV": 1281, "eV_Å²": {"r²SCAN": 753.0, "ZBL": 833.0}}, "Bi on Ni": {"energy_in_the_laboratory_eV": 4561, "eV_Å²": {"r²SCAN": 2680.0, "ZBL": 2970.0}}}}, {"energy_eV": 3000, "area_Å²": {"r²SCAN": 0.953, "LDA": 0.95, "PBE0": 0.952, "ωB97M-V": 0.953, "ZBL": 1.03, "Kr–C": 0.944, "Molière": 1.12}, "formulas'_errors_in_%_of_r²SCAN's_area": {"ZBL": 8.0, "Kr–C": -0.9, "Molière": 17.5}, "nuclear_stopping": {"Ni on Bi": {"energy_in_the_laboratory_eV": 3843, "eV_Å²": {"r²SCAN": 1250.0, "ZBL": 1350.0}}, "Bi on Ni": {"energy_in_the_laboratory_eV": 13682, "eV_Å²": {"r²SCAN": 4460.0, "ZBL": 4820.0}}}}]}, "electronic_states": {"about": "In r²SCAN. The screening is the energy as a share of the bare nuclei's repulsion. The spin is the excess of electrons with one spin over those with the other, or 2S. Where S² is well over S(S + 1), the determinant mixes several spin states, and its spin needn't be the true ground state's. Other methods' spins are given where their lowest configuration's differs. A dipole is positive if the second atom's end is. The next configuration's energy is over the lowest's, and is given only where one that was run lies within 1 eV. It has to differ in its numbers of σ, π, δ or φ electrons, or of doubly filled orbitals.", "values": [{"distance_Å": 0.35, "screening": 0.0856, "electrons": "39 σ, 46 π, 20 δ, 6 φ", "spin": 3, "S²": 4.76, "highest_filled_level_eV": -3.02, "dipole_D": -2.59, "spin_in_other_methods": {"LDA": 5, "PBE0": 5, "ωB97M-V": 5, "Hartree–Fock": 5}, "starts_tried": 21}, {"distance_Å": 0.4, "screening": 0.0672, "electrons": "40 σ, 46 π, 20 δ, 5 φ", "spin": 3, "S²": 3.77, "highest_filled_level_eV": -4.24, "dipole_D": -1.8, "starts_tried": 22}, {"distance_Å": 0.45, "screening": 0.0535, "electrons": "40 σ, 47 π, 20 δ, 4 φ", "spin": 1, "S²": 0.78, "highest_filled_level_eV": -3.73, "dipole_D": -4.23, "starts_tried": 16}, {"distance_Å": 0.5, "screening": 0.0428, "electrons": "40 σ, 47 π, 20 δ, 4 φ", "spin": 1, "S²": 0.76, "highest_filled_level_eV": -3.65, "dipole_D": -4.38, "starts_tried": 15}, {"distance_Å": 0.6, "screening": 0.0272, "electrons": "40 σ, 47 π, 20 δ, 4 φ", "spin": 1, "S²": 0.76, "highest_filled_level_eV": -4.22, "dipole_D": -2.74, "starts_tried": 6}, {"distance_Å": 0.7, "screening": 0.0178, "electrons": "40 σ, 47 π, 20 δ, 4 φ", "spin": 1, "S²": 0.76, "highest_filled_level_eV": -5.19, "dipole_D": -1.17, "starts_tried": 6}, {"distance_Å": 0.8, "screening": 0.0121, "electrons": "40 σ, 47 π, 20 δ, 4 φ", "spin": 1, "S²": 0.76, "highest_filled_level_eV": -6.24, "dipole_D": 0.53, "next_configuration_eV": 0.27, "starts_tried": 6}, {"distance_Å": 0.9, "screening": 0.00838, "electrons": "39 σ, 48 π, 20 δ, 4 φ", "spin": 1, "S²": 0.76, "highest_filled_level_eV": -6.37, "dipole_D": -1.07, "next_configuration_eV": 0.66, "starts_tried": 7}, {"distance_Å": 1.0, "screening": 0.00587, "electrons": "40 σ, 47 π, 20 δ, 4 φ", "spin": 1, "S²": 0.76, "highest_filled_level_eV": -5.65, "dipole_D": 0.38, "next_configuration_eV": 0.5, "starts_tried": 12}, {"distance_Å": 1.1, "screening": 0.00405, "electrons": "40 σ, 47 π, 20 δ, 4 φ", "spin": 1, "S²": 0.76, "highest_filled_level_eV": -4.88, "dipole_D": -0.71, "next_configuration_eV": 0.86, "starts_tried": 12}, {"distance_Å": 1.2, "screening": 0.00278, "electrons": "40 σ, 47 π, 20 δ, 4 φ", "spin": 1, "S²": 0.76, "highest_filled_level_eV": -4.48, "dipole_D": -0.59, "spin_in_other_methods": {"MP2": 3}, "next_configuration_eV": 0.04, "starts_tried": 31}, {"distance_Å": 1.3, "screening": 0.00189, "electrons": "41 σ, 46 π, 20 δ, 4 φ", "spin": 3, "S²": 3.76, "highest_filled_level_eV": -4.91, "dipole_D": 0.83, "next_configuration_eV": 0.67, "starts_tried": 38}, {"distance_Å": 1.4, "screening": 0.00128, "electrons": "41 σ, 46 π, 20 δ, 4 φ", "spin": 3, "S²": 3.76, "highest_filled_level_eV": -5.09, "dipole_D": 0.37, "next_configuration_eV": 0.88, "starts_tried": 32}, {"distance_Å": 1.5, "screening": 0.000848, "electrons": "41 σ, 46 π, 20 δ, 4 φ", "spin": 3, "S²": 3.76, "highest_filled_level_eV": -4.83, "dipole_D": -0.05, "spin_in_other_methods": {"LDA": 1, "MP2": 1}, "next_configuration_eV": 0.2, "starts_tried": 33}, {"distance_Å": 1.6, "screening": 0.000537, "electrons": "42 σ, 45 π, 20 δ, 4 φ", "spin": 1, "S²": 0.76, "highest_filled_level_eV": -4.63, "dipole_D": -0.38, "spin_in_other_methods": {"Hartree–Fock": 3}, "next_configuration_eV": 0.24, "starts_tried": 32}, {"distance_Å": 1.8, "screening": 0.000157, "electrons": "42 σ, 45 π, 20 δ, 4 φ", "spin": 1, "S²": 0.76, "highest_filled_level_eV": -4.48, "dipole_D": -0.73, "spin_in_other_methods": {"Hartree–Fock": 3}, "next_configuration_eV": 0.46, "starts_tried": 28}, {"distance_Å": 2.0, "screening": -1.95e-05, "electrons": "42 σ, 45 π, 20 δ, 4 φ", "spin": 1, "S²": 0.89, "highest_filled_level_eV": -4.49, "dipole_D": -0.97, "spin_in_other_methods": {"PBE0": 3, "ωB97M-V": 3, "Hartree–Fock": 3, "MP2": 3}, "next_configuration_eV": 0.06, "starts_tried": 39}, {"distance_Å": 2.2, "screening": -0.000108, "electrons": "42 σ, 46 π, 19 δ, 4 φ", "spin": 3, "S²": 3.76, "highest_filled_level_eV": -5.02, "dipole_D": -1.56, "spin_in_other_methods": {"LDA": 1, "Hartree–Fock": 5}, "next_configuration_eV": 0.16, "starts_tried": 47}]}, "convergence_with_the_basis": [{"distance_Å": 0.5, "r²SCAN_eV": {"double_zeta": 2918.9, "triple_zeta": 2867.0, "quadruple_zeta": 2862.1}, "triple_over_quadruple_in_%": 0.2}, {"distance_Å": 0.9, "r²SCAN_eV": {"double_zeta": 317.7, "triple_zeta": 311.4, "quadruple_zeta": 310.5}, "triple_over_quadruple_in_%": 0.3}, {"distance_Å": 1.4, "r²SCAN_eV": {"double_zeta": 31.05, "triple_zeta": 30.48, "quadruple_zeta": 30.39}, "triple_over_quadruple_in_%": 0.3}, {"distance_Å": 1.8, "r²SCAN_eV": {"double_zeta": 3.054, "triple_zeta": 2.92, "quadruple_zeta": 2.892}, "triple_over_quadruple_in_%": 1.0}], "against_VASP": {"about": "How close VASP's PAW files can come. These are other runs than those above: r²SCAN without spin and with Fermi smearing of 0.3 eV, for the pair and its atoms, so that both codes treat spin and occupations alike. The values are free energies. VASP had its PBE-made files, a cubic box of 11 Å and the stated cutoff. Its error is against PySCF with all electrons, and includes those of its frozen cores, its overlapping spheres, its cutoff and its box, and that of PySCF's basis. The box's reached 3.5% in tests with Cs, at 3 eV. VASP's error is given as a percentage only where the all-electron repulsion is over 3 eV. A null is a run that didn't converge or finish, as VASP's may not where its spheres overlap far.", "values": [{"distance_Å": 1.0, "all_electrons_eV": 194.9, "VASP_eV": {"Ni and Bi at 400 eV": 9.053, "Ni_pv and Bi_d at 400 eV": 92.45, "Ni_sv_GW and Bi_sv_GW at 900 eV": 210.0}, "error_in_%": {"Ni and Bi at 400 eV": -95.4, "Ni_pv and Bi_d at 400 eV": -52.6, "Ni_sv_GW and Bi_sv_GW at 900 eV": 7.7}}, {"distance_Å": 1.1, "all_electrons_eV": 121.9, "VASP_eV": {"Ni and Bi at 400 eV": 3.215, "Ni_pv and Bi_d at 400 eV": 58.35, "Ni_sv_GW and Bi_sv_GW at 900 eV": 125.4}, "error_in_%": {"Ni and Bi at 400 eV": -97.4, "Ni_pv and Bi_d at 400 eV": -52.1, "Ni_sv_GW and Bi_sv_GW at 900 eV": 2.9}}, {"distance_Å": 1.2, "all_electrons_eV": 76.16, "VASP_eV": {"Ni and Bi at 400 eV": 2.659, "Ni_pv and Bi_d at 400 eV": 41.17, "Ni_sv_GW and Bi_sv_GW at 900 eV": 77.57}, "error_in_%": {"Ni and Bi at 400 eV": -96.5, "Ni_pv and Bi_d at 400 eV": -45.9, "Ni_sv_GW and Bi_sv_GW at 900 eV": 1.9}}, {"distance_Å": 1.3, "all_electrons_eV": 47.69, "VASP_eV": {"Ni and Bi at 400 eV": 3.993, "Ni_pv and Bi_d at 400 eV": 30.92, "Ni_sv_GW and Bi_sv_GW at 900 eV": 48.76}, "error_in_%": {"Ni and Bi at 400 eV": -91.6, "Ni_pv and Bi_d at 400 eV": -35.2, "Ni_sv_GW and Bi_sv_GW at 900 eV": 2.3}}, {"distance_Å": 1.4, "all_electrons_eV": 29.53, "VASP_eV": {"Ni and Bi at 400 eV": 5.144, "Ni_pv and Bi_d at 400 eV": 22.89, "Ni_sv_GW and Bi_sv_GW at 900 eV": 30.29}, "error_in_%": {"Ni and Bi at 400 eV": -82.6, "Ni_pv and Bi_d at 400 eV": -22.5, "Ni_sv_GW and Bi_sv_GW at 900 eV": 2.6}}, {"distance_Å": 1.5, "all_electrons_eV": 17.6, "VASP_eV": {"Ni and Bi at 400 eV": 5.095, "Ni_pv and Bi_d at 400 eV": 15.75, "Ni_sv_GW and Bi_sv_GW at 900 eV": 18.09}, "error_in_%": {"Ni and Bi at 400 eV": -71.1, "Ni_pv and Bi_d at 400 eV": -10.5, "Ni_sv_GW and Bi_sv_GW at 900 eV": 2.8}}, {"distance_Å": 1.6, "all_electrons_eV": 9.789, "VASP_eV": {"Ni and Bi at 400 eV": 3.904, "Ni_pv and Bi_d at 400 eV": 9.694, "Ni_sv_GW and Bi_sv_GW at 900 eV": 10.08}, "error_in_%": {"Ni and Bi at 400 eV": -60.1, "Ni_pv and Bi_d at 400 eV": -1.0, "Ni_sv_GW and Bi_sv_GW at 900 eV": 2.9}}, {"distance_Å": 1.8, "all_electrons_eV": 1.481, "VASP_eV": {"Ni and Bi at 400 eV": 0.523, "Ni_pv and Bi_d at 400 eV": 1.698, "Ni_sv_GW and Bi_sv_GW at 900 eV": 1.577}}, {"distance_Å": 2.0, "all_electrons_eV": -1.799, "VASP_eV": {"Ni and Bi at 400 eV": -1.879, "Ni_pv and Bi_d at 400 eV": -1.735, "Ni_sv_GW and Bi_sv_GW at 900 eV": -1.764}}, {"distance_Å": 2.2, "all_electrons_eV": -2.882, "VASP_eV": {"Ni and Bi at 400 eV": -2.876, "Ni_pv and Bi_d at 400 eV": -2.857, "Ni_sv_GW and Bi_sv_GW at 900 eV": -2.864}}, {"distance_Å": 2.4, "all_electrons_eV": -3.019, "VASP_eV": {"Ni and Bi at 400 eV": -2.998, "Ni_pv and Bi_d at 400 eV": -3.004, "Ni_sv_GW and Bi_sv_GW at 900 eV": -3.005}}]}, "notes_on_the_results": {"doubts": ["The free Ni atom was run several times, for different pairs, and ended in determinants within 0.001 eV of each other, which differ in how its open shell is filled. Their highest filled levels run from -5.02 to -4.99 eV, so that level is unsure by 0.6%.", "At 2 Å a coupled-cluster amplitude is over 0.25, so one determinant describes the pair poorly, and MP2 and CCSD(T) are less sure there.", "At 1.5, 1.6, 1.8 Å MP2 is over 1.5 eV and over 10% from CCSD(T), so its second order isn't enough there."]}, "run_times": ["a free atom's levels in PySCF, in r²SCAN and then Hartree–Fock, to choose its frozen core, 2 runs (1 atoms): 11 to 14 s each on 16 vCPUs (AMD EPYC, Intel Xeon).", "all-electron runs of a free atom in PySCF: a search of its configurations in r²SCAN, and then LDA, PBE0, ωB97M-V, Hartree–Fock, MP2 and CCSD(T), 2 runs (1 atoms): 80 to 89 s each on 16 vCPUs (AMD EPYC).", "all-electron runs of the pair at each distance in PySCF: a search of its configurations in r²SCAN, and then LDA, PBE0, ωB97M-V, Hartree–Fock, MP2 and CCSD(T) (2 atoms): 6,555 s on 32 vCPUs (AMD EPYC).", "a search of the pair's configurations, in all-electron Hartree–Fock in PySCF (2 atoms): 4,977 s on 32 vCPUs (Intel Xeon).", "all-electron runs of a free atom in PySCF, from each high-spin filling of its s and d orbitals: r²SCAN, LDA, PBE0, ωB97M-V, Hartree–Fock, MP2 and CCSD(T) (1 atoms): 100 s on 16 vCPUs (AMD EPYC).", "all-electron r²SCAN single points without spin in PySCF, of the pair and its atoms (2 atoms): 288 s on 16 vCPUs (AMD EPYC)."]}